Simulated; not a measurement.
{"formula": "Li3FeO2F2", "space_group": "P2/c", "property": "magnetic ground state among collinear orders", "method": {"name": "r²SCAN+U (U = 2.5 eV on Fe)", "program": "dft", "known_error": "On oxides and halides with a U in our tests, it told rightly whether a magnet has a net moment or is an antiferromagnet in 158 of 184, missed measured ordered moments by 0.3 μB on average, and gave an order to 10 of 11 that really have none. Its competing phases and elements may have used any of our builds. Put on one zero, their energies agreed within 0.13 meV per atom in nine of ten, but about one magnetic run in fifty ended in another state."}, "notes": ["The moments are spins alone, and a site's is that within a sphere whose radius is about 0.4 of its atom's shortest bond.", "In our tests on oxides, the gap in r²SCAN with a U missed measured ones by 0.5 eV on average, and was about as often too wide as too narrow."], "caution": "Some of these results are doubtful; see the notes after them.", "values": {"magnetic_order": "antiferromagnetic", "kind_of_order_is_decided_in_this_method": true, "net_moment_μB_per_formula_unit": 0.0, "site_moments_μB": {"Fe": [3.91, -3.91], "O": [0.28, -0.28], "F": [0.04, -0.04]}, "list_of_orders": [{"order": "the ground state's order (spins opposed in none of the Fe–Fe pairs at 2.78 Å, all at 4.98 Å, all at 5.32 Å and all at 5.85 Å)", "energy_meV_per_magnetic_atom": -2.2}, {"order": "spins opposed in none of the Fe–Fe pairs at 2.78 Å, all at 4.98 Å, none at 5.32 Å and none at 5.85 Å", "energy_meV_per_magnetic_atom": -1.8}, {"order": "spins opposed in none of the Fe–Fe pairs at 2.78 Å, none at 4.98 Å, all at 5.32 Å and all at 5.85 Å", "energy_meV_per_magnetic_atom": -0.6}, {"order": "parallel spins", "energy_meV_per_magnetic_atom": 0}, {"order": "spins opposed in all of the Fe–Fe pairs at 2.78 Å, none at 4.98 Å, none at 5.32 Å and all at 5.85 Å", "energy_meV_per_magnetic_atom": 6.0}]}, "structure": {"cell": {"a": 5.027, "b": 5.847, "c": 5.051, "beta": 108.83}, "sites": [["Li", "2e", 0, 0.1169, 0.25], ["Li", "2e", 0, 0.64, 0.25], ["Li", "2f", 0.5, 0.3735, 0.25], ["Fe", "2f", 0.5, 0.9001, 0.25], ["O", "4g", 0.2652, 0.1241, 0.9938], ["F", "4g", 0.2525, 0.3784, 0.5092]], "relaxed_in": "r²SCAN+U (U = 2.5 eV on Fe)", "starting_structure": "a calculated one from the Materials Project"}, "ground_state": {"method": "r²SCAN+U", "program": "dft", "energy_above_hull_meV_per_atom": 83}, "notes_on_the_results": {"notes": ["By their coarse meshes of k-points, the list's energies can be several meV off.", "Spins are parallel out to 2.78 Å, and opposed in all of the Fe–Fe pairs at 4.98 Å and in all at 5.03 Å.", "This is the lowest state found from 13 collinear starts. The list's distances and energies, per Fe, are from rougher runs with fewer k-points, on the structure relaxed from parallel spins. With the full k-points, and relaxed only where that promised a gain, this state lies 2.2 meV per Fe below parallel spins. Relaxing this order promised next to no gain, so its structure is the one to which the parallel start relaxed. The list leaves out further states, from +1.7 up."]}}